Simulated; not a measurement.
{"formula": "C8H20AuClN4O2", "space_group": "C2/c", "property": "spin–orbit splittings at the band edges", "method": {"name": "r²SCAN with spin–orbit coupling", "program": "dft", "known_error": "In our tests on 11 semiconductors with no atom heavier than tellurium, r²SCAN's split-off energies were typically 5% under the measured ones (in Carrier and Wei, arXiv:cond-mat/0403409), while its gaps are usually too narrow, and its spin splittings have had only one test against measurement (Sakano et al., arXiv:1205.3005)."}, "notes": ["The bands, and so the gap, were made self-consistent with spin–orbit coupling, with no atom moved.", "The crystal has an inversion, which with time reversal keeps every level twofold, so no band's spins are split.", "Coordinates of k are in the reciprocal axes of the conventional cell.", "The remaining notes are on the crystal's structure and ground state.", "In a crystal of molecules, the gap in r²SCAN+rVV10 was typically 35 to 45% narrower than by G₀W₀ in our tests."], "structure": {"cell": {"a": 12.47, "b": 6.729, "c": 15.918, "beta": 108.31}, "sites": [["N", "8f", 0.113, 0.3479, 0.453], ["N", "8f", 0.1207, 0.3555, 0.597], ["H", "8f", 0.0202, 0.2028, 0.6582], ["H", "8f", 0.0779, 0.2896, 0.3915], ["H", "8f", 0.0942, 0.41, 0.7171], ["H", "8f", 0.1256, 0.0056, 0.8031], ["H", "8f", 0.1307, 0.3471, 0.9847], ["H", "8f", 0.1768, 0.4707, 0.6081], ["H", "8f", 0.1742, 0.4219, 0.8938], ["H", "8f", 0.1938, 0.0098, 0.6894], ["H", "8f", 0.2222, 0.2824, 0.2618], ["H", "8f", 0.26, 0.4777, 1.0032], ["Au", "4a", 0, 0, 0], ["C", "8f", 0.0855, 0.2642, 0.5191], ["C", "8f", 0.1007, 0.2822, 0.6765], ["C", "8f", 0.1729, 0.4651, 0.9594], ["C", "8f", 0.1961, 0.1459, 0.7282], ["O", "8f", 0.1878, 0.1011, 0.8132], ["Cl", "4e", 0, 0.2119, 0.25]], "relaxed_in": "r²SCAN+rVV10", "starting_structure": "a measured one from the Crystallography Open Database"}, "values": {"r²SCAN_gap_without_the_coupling_eV": 3.91, "r²SCAN_gap_with_the_coupling_eV": 3.85, "valence_top_at": "zone-boundary point k = (1, 0, 0)", "conduction_bottom_at": "near k = (0.04, 0.63, −0.08)", "valence_spin_splitting_meV": 0, "valence_spin_splitting_coefficient_α_eV_Å": 0, "conduction_spin_splitting_meV": 0, "conduction_spin_splitting_coefficient_α_eV_Å": 0}, "ground_state": {"method": "r²SCAN+rVV10", "program": "dft", "energy_above_hull_meV_per_atom": 162, "magnetic_order": "none"}, "notes_on_the_results": {"notes": ["Without the coupling, neither edge is a threefold level that lies clear of the other bands, so no split-off energy is given."]}, "run_times": {"this_property": ["r²SCAN single point, 2 runs (72 atoms): 11 s (15 k-points) and 48 s (72 k-points) on 16 vCPUs (Intel Xeon).", "r²SCAN single point with band energies, 3 runs (72 atoms, 15 k-points): from 20 s (bands at 17 k-points) to 44 s (bands at 53 k-points) on 16 vCPUs (Intel Xeon), summing to 87 s.", "r²SCAN+SOC single point with band energies (72 atoms, 15 k-points, with a search for the band edges over many further k-points): 40 s on 16 vCPUs (Intel Xeon).", "Together these used 50 vCPU-minutes."]}}